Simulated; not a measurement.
{"formula": "TaNb3Mo8", "space_group": "Immm", "property": "relaxed structure and formation energy", "method": {"name": "r²SCAN", "program": "dft", "known_error": "On alloys and other crystals with few anions or none in our tests, it missed measured formation enthalpies by 0.05 eV per atom and volumes by 1.5% on average. Its competing phases and elements may have used any of our builds. Put on one zero, their energies agreed within 0.13 meV per atom in nine of ten, but about one magnetic run in fifty ended in another state."}, "notes": ["A learned potential took the relaxation's first steps, and DFT finished it. No distortion of lower symmetry was looked for, except any that an order of spins or orbitals brings, so the crystal may be unstable against one.", "The values with spin–orbit coupling rest on a further run, with no atom moved. All the others leave it out.", "The hull is built from a list of measured and predicted phases of these elements, in the same method. Most of those were relaxed by a learned potential and then loosely by DFT, which in a few left the potential's cell as it was.", "In our tests the cohesive energies of 22 transition metals missed by 0.4 eV per atom on average, and a compound carries its elements' errors in proportion.", "The states at the Fermi level are averaged over about 0.1 eV.", "A label such as Nb1 counts that element's sites, in the structure's order.", "The formation energy is relative to bcc Ta, bcc Nb and bcc Mo.", "Our list of phases has no other structure of this formula, so none was compared."], "values": {"formation_energy_eV_per_atom": -0.131, "energy_above_hull_meV_per_atom": 0, "cohesive_energy_eV_per_atom": 6.16, "band_gap_eV": 0.0, "states_at_fermi_level_per_eV_per_atom": 0.43, "unenhanced_sommerfeld_coefficient_mJ_per_K2_per_mol_of_atoms": 1.02, "density_g_per_cm3": 10.39, "volume_Å3_per_atom": 16.35, "magnetic_order": "none", "formation_energy_with_spin_orbit_eV_per_atom": -0.132, "band_gap_with_spin_orbit_eV": 0.0, "states_at_fermi_level_with_spin_orbit_per_eV_per_atom": 0.43, "dimensions_of_bonding": 3, "is_polar": false, "nearest_neighbours_Å": {"Mo–Mo": 2.73, "Nb–Mo": 2.79, "Ta–Mo": 2.79}, "neighbours": {"Ta": "10 Mo (8 at 2.79 and 2 at 3.17 Å) and 4 Nb at 3.19 Å", "Nb1": "10 Mo (8 at 2.79 and 2 at 3.17 Å) and 4 Nb at 3.20 Å", "Nb2": "10 Mo (6 at 2.79, 2 at 2.80 and 2 at 3.17 Å), 2 Ta at 3.19 Å and 2 Nb at 3.20 Å", "Mo1": "9 Mo (4 at 2.73, 4 at 3.19 and 1 at 3.29 Å), 4 Nb (2 at 2.79 and 2 at 2.80 Å) and 1 Ta at 3.17 Å", "Mo2": "9 Mo (4 at 2.73, 4 at 3.19 and 1 at 3.29 Å), 3 Nb (2 at 2.79 and 1 at 3.17 Å) and 2 Ta at 2.79 Å", "Mo3": "9 Mo (4 at 2.73, 4 at 3.19 and 1 at 3.29 Å), 4 Nb (3 at 2.79 and 1 at 3.17 Å) and 1 Ta at 2.79 Å"}, "lowest_mixture_of_other_formulas": [{"formula": "NbMo2", "space_group": "I4/mmm", "share_of_atoms": 0.75, "formation_energy_eV_per_atom": -0.114, "structure_is_from": "OQMD"}, {"formula": "TaMo2", "space_group": "I4/mmm", "share_of_atoms": 0.25, "formation_energy_eV_per_atom": -0.182, "structure_is_from": "OQMD"}], "energy_above_that_mixture_meV_per_atom": 0}, "structure": {"cell": {"a": 4.513, "b": 9.024, "c": 9.632}, "sites": [["Ta", "2a", 0, 0, 0], ["Nb", "2d", 0.5, 0, 0.5], ["Nb", "4h", 0, 0.2508, 0.5], ["Mo", "4i", 0, 0, 0.3293], ["Mo", "4j", 0.5, 0, 0.1707], ["Mo", "8l", 0, 0.25, 0.1705]], "relaxed_in": "r²SCAN", "before_relaxation": {"source": "a calculated one from the Alexandria database", "space_group": "Immm", "cell": {"a": 4.541, "b": 9.042, "c": 9.676}, "sites": [["Ta", "2a", 0, 0, 0], ["Nb", "2d", 0.5, 0, 0.5], ["Nb", "4h", 0, 0.2507, 0.5], ["Mo", "4i", 0, 0, 0.3293], ["Mo", "4j", 0.5, 0, 0.1706], ["Mo", "8l", 0, 0.25, 0.1704]]}}, "notes_on_the_results": {"notes": ["The relaxed crystal is itself among the listed phases, one from Alexandria.", "No lower state came from starting with parallel or opposed spins."]}, "run_times": {"relaxation_and_ground_state": ["The learned potential PET-MAD, first guess at the structure, which DFT may not use (12 atoms): 18 s on 4 vCPUs (AMD EPYC).", "r²SCAN single point, 8 runs (12 atoms): from 11 s (45 k-points, spin-polarised) to 37 s (160 k-points, spin-polarised, light settings) on 4 vCPUs (AMD EPYC), summing to 2.8 min.", "r²SCAN single point, 5 runs: from 12 s (12 atoms, 540 k-points) to 24 s (24 atoms, 80 k-points, spin-polarised, light settings) on 16 vCPUs (AMD EPYC), summing to 93 s.", "r²SCAN relaxation, 2 runs (12 atoms): 12 s (192 k-points, 6 steps) and 19 s (540 k-points, 5 steps) on 16 vCPUs (AMD EPYC).", "r²SCAN single point with band energies (12 atoms, 288 k-points, bands at 192 k-points): 15 s on 16 vCPUs (AMD EPYC).", "r²SCAN single point with density of states (12 atoms, 135 k-points, 1,080-point k-mesh for the density of states): 16 s on 16 vCPUs (AMD EPYC).", "r²SCAN+SOC single point with density of states (12 atoms, 135 k-points, 1,080-point k-mesh for the density of states): 41 s on 16 vCPUs (AMD EPYC).", "Together these used 65 vCPU-minutes."]}}